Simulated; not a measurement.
{"series": "Guests put into the same voids of amorphous W₃₉Si₂₃N₃₈, in which only the guest changes", "guest": "Al", "host": "amorphous W₃₉Si₂₃N₃₈", "what": "One extra Al atom, put in turn into each cell's roomiest void and the roomiest that lies 4.5 Å or more from that, and the lowest way that was found out of the place in which it comes to rest. That can be the site of a host atom, which it has pushed away. These are single hops, often uphill or with neighbours moving too, and not a path across the film.", "method": "Plane-wave PAW DFT in our DFT code, in neutral cells at the host's own lattice, with a Gaussian smearing of 0.1 eV and no vibrational terms. r²SCAN relaxed the atoms to about 0.025 eV/Å, and ran climbing-image elastic bands to 0.06, at the one k-point (¼, ¼, ¼) and without the program's default test that a top has only one unstable direction. Its energies are single points with a search for lower electronic states, on a shifted 2×2×2 mesh, with a smooth cutoff centred on 510 eV, and are extrapolated to no smearing. PBEsol and RPBE have the same structures, scaled to the host's volume in that functional, with no relaxation or search of their own, so a very low barrier can come out negative. They start from r²SCAN's state, or for a foreign guest from V to Ni afresh, with a moment on it.", "search": "The learned potential PET-MAD-S 1.6 let the guest fall, up to six times, to any lower state that it found within 2 Å or behind a barrier under 0.3 eV. It then pulled it in up to 16 directions until it rested in a well 2 Å or more away, and relaxed up to six of those paths. r²SCAN ran up to four of the lowest. From r²SCAN's start, another learned potential then made bands to up to 32 points around the guest, and r²SCAN ran up to three of the lowest. Where r²SCAN met a lower start, both searches proposed again from there, for up to six rounds in all. r²SCAN's lowest band from the last start that moves the guest 1.8 Å or more is given, with any that ends in a well preferred.", "definitions": "The solution energy is the cell's with the guest, less the host's and that of an atom of the guest's element. Where the host relaxed to a lower state once the guest was taken out, that state is the reference (host_settled_by_eV). The barrier is the path's top over its start, and the top over the element is the sum of those two. Any settling of the glass along the path counts in its top and end. An element's reference is its crystal, relaxed in each functional: face-centred cubic Al. A rate is (kT/h) exp(−barrier/kT), with that prefactor assumed, for a guest that is already at the start. It ignores the hop back, and so is no rate of diffusion. Neighbours lie within 0.45 Å of the sum of the two covalent radii. Charges and volumes are Bader's, and are null where the program warned of unstable basins at or beside the guest, and for Be, whose charges proved erratic. Moments are Hirshfeld's, and in a host that is otherwise no magnet a small one on the cell alone may be an artefact. atoms_near lists those within 3.6 Å of the guest, by their x, y and z from it in Å. band is at the one k-point, and gives each image's distance of the guest from its start in Å, and its energy in eV. Of the other bands, an unfinished one was usually stopped as too high, so its top is no saddle, and one to no well ends under 0.05 eV below its top. band's_warnings are the program's own codes. estimated_change_at_a_relaxed_volume_eV comes from the pressures and the bulk modulus, and isn't included in any value.", "lab_check": "This missed its check. It rests on three loose measurements of Cu's activation energy, with a mark of 25% on average. The last probably includes the energy of solution, and our mean top over the element is 58% under it. We found no value that we could use for amorphous Ta–N, Ta–Si–N, Ti–Si–N, W–N or a carbide. In 32 scored cases in metallic glasses the same barrier was on average 53% off, and too low in all. So these single hops' barriers and rates shouldn't be taken for those of long-range diffusion. No solution energy was checked.", "known_errors": "Sites differ, so in nitrides and carbides a case's mean solution energy has a standard error of about 0.24 eV (34% of its typical size), and its mean barrier one of 0.23 eV (18%). In other hosts those are 0.16 eV (26%) and 0.18 eV (16%). A missed path leaves a barrier too high, and a missed site leaves a solution energy too high and usually its barrier too low. A settling of the glass that no run exposed counts as binding, and leaves a solution energy too low. The later rounds of the search lowered the first round's top by over 0.1 eV in 161 of 791 voids. In 5% of hops the motion across the top is chiefly the host's, so the barrier of the guest's own step may differ. In 15 cases, a search twice as hard from another seed moved 90 solution energies by a mean of 0.24 eV (31% of their mean size): 22 down and 14 up by over 0.1 eV, and at worst by 2.0. It moved 88 barriers by a mean of 0.29 eV (22% of their mean size): 22 down and 24 up by over 0.1 eV, and at worst by 2.5. It moved those 15 cases' mean barriers by a mean of 0.16 eV (12% of their mean size). Going from the one k-point to the mesh moved 1309 barriers of voids and vacancies by a mean of 0.05 eV (5% of their mean size), and a 3×3×3 mesh then moved 16 voids' barriers by a mean of 0.02 eV (1% of their mean size). VASP's r²SCAN, on the same structures, differed from 23 barriers by a mean of 0.005 eV (0.5% of their mean size). The test of a top's order left 13 voids' barriers unchanged, 12 of them in metallic glasses. Three more, in trial cells of nitrides, gave no comparison, as the repeat found a lower start. No larger cell was tried.", "the_host": {"cells": "3 periodic cells with no surface, chosen from four or five for a low energy and no strong Bragg peak, though so small a cell can be partly ordered or demixed. Learned potentials quenched them from the melt (NEP89, under 1 GPa, at about 7 and 30 K/ps), with springs to keep hot anions from pairing. The learned PET-MAD-S 1.6 annealed each briefly and kept whichever of 330 or more local disturbances, swaps of unlike atoms among them, lowered it, and r²SCAN relaxed it to about zero stress. Such a glass can still settle further, and a deposited film can be more porous, less pure or crystalline.", "atoms_in_a_cell": {"N": 43, "Si": 26, "W": 43}, "in_r²SCAN_without_spin": {"density_g_cm3": 10.99, "one_cell's_rough_bulk_modulus_GPa": 190, "states_at_the_Fermi_level_per_eV_and_atom": 0.27, "mean_Bader_charges_e": {"N": -1.89, "Si": 1.61, "W": 0.91}}}, "over_the_voids": {"solution_energy_eV": {"count": 6, "mean": {"r²SCAN": -0.85, "PBEsol": -0.97, "RPBE": -0.59}, "r²SCAN's_range": [-1.53], "methods'_agreement_beyond_0.05_eV": {"on_each_member's_sign": {"agree": 6, "disagree": 0}, "on_each_pair's_order": {"agree": 11, "disagree": 2, "too_close_to_tell": 2}}}, "barrier_eV": {"count": 6, "mean": {"r²SCAN": 1.31, "PBEsol": 1.27, "RPBE": 1.18}, "r²SCAN's_range": [0.56, 2.22], "r²SCAN's_standard_error": 0.31, "methods'_agreement_beyond_0.05_eV": {"on_each_member's_sign": {"agree": 6, "disagree": 0}, "on_each_pair's_order": {"agree": 13, "disagree": 0, "too_close_to_tell": 2}}}, "top_over_the_element_eV": {"count": 6, "mean": {"r²SCAN": 0.46, "PBEsol": 0.3, "RPBE": 0.59}, "r²SCAN's_range": [-0.16, 1.11], "r²SCAN's_standard_error": 0.18, "methods'_agreement_beyond_0.05_eV": {"on_each_member's_sign": {"agree": 3, "disagree": 2, "too_close_to_tell": 1}, "on_each_pair's_order": {"agree": 13, "disagree": 2}}}}, "voids": [{"cell": 1, "solution_energy_eV": {"r²SCAN": -0.36, "PBEsol": -0.54, "RPBE": -0.14}, "barrier_eV": {"r²SCAN": 0.6, "PBEsol": 0.57, "RPBE": 0.42}, "top_over_the_element_eV": {"r²SCAN": 0.23, "PBEsol": 0.03, "RPBE": 0.28}, "end_over_start_eV": {"r²SCAN": 0.17, "PBEsol": 0.38, "RPBE": 0.0}, "log10_of_the_hop's_rate_per_s": {"100 °C": {"r²SCAN": 4.8, "PBEsol": 5.2, "RPBE": 7.2, "spread": 2.4}, "400 °C": {"r²SCAN": 8.7, "PBEsol": 8.9, "RPBE": 10.0, "spread": 1.3}}, "in_r²SCAN": {"start's_distance_from_the_void_Å": 0.7, "at_the_start": {"neighbours": {"N": {"count": 3, "shortest_Å": 1.86, "mean_Å": 1.95}, "Si": {"count": 2, "shortest_Å": 2.63, "mean_Å": 2.7}, "W": {"count": 2, "shortest_Å": 2.76, "mean_Å": 2.79}}, "charge_e": 2.32, "volume_Å³": 4.8, "moment_μB": 0.0, "cell's_moment_μB": 0.4, "atoms_near": "N 0.58 0.58 -1.67; N -0.73 -1.82 -0.21; N 1.42 0.77 1.19; Si -2.33 -1.10 0.51; W -2.11 1.34 1.17; Si 0.12 2.13 1.76; W -1.48 1.17 -2.08; Si 2.87 0.93 0.03; N 0.47 -1.25 2.91; Si 1.75 -0.13 2.70; Si -1.15 -2.40 -1.82; N 3.20 -0.75 -0.26; N -1.66 -0.96 -2.68; N -2.18 2.40 -0.63; Si 1.46 0.05 -3.02; W 0.77 -3.35 0.17; W -1.48 -0.95 3.13"}, "host_atoms_displaced_over_1_Å_at_the_start": {}, "rise_in_the_cell's_pressure_on_insertion_GPa": 0.33, "estimated_change_at_a_relaxed_volume_eV": {"solution_energy": -0.01, "barrier": -0.01}, "at_the_top": {"neighbours": {"N": {"count": 3, "shortest_Å": 1.86, "mean_Å": 2.02}, "Si": {"count": 1, "shortest_Å": 2.62, "mean_Å": 2.62}, "W": {"count": 3, "shortest_Å": 2.67, "mean_Å": 2.86}}, "charge_e": 2.24, "volume_Å³": 5.1, "moment_μB": 0.0, "atoms_near": "N -0.34 -1.59 -0.91; N 1.62 1.27 0.29; N 0.79 -0.68 1.84; Si -2.59 -0.38 -0.06; W -1.83 1.91 0.37; W -1.14 -0.31 2.46; Si 2.11 0.44 1.80; Si 0.44 2.65 0.88; N 1.13 1.07 -2.53; Si 2.46 1.34 -1.37; W -1.02 1.57 -2.56; Si -0.80 -1.88 -2.56; W 1.17 -2.97 -0.77; W -1.88 -2.57 0.99; N 3.37 -0.20 -1.25"}, "moving_most_across_the_top": "N, 6.1 Å from the guest", "at_the_end": {"neighbours": {"N": {"count": 2, "shortest_Å": 1.8, "mean_Å": 1.87}, "Si": {"count": 1, "shortest_Å": 2.37, "mean_Å": 2.37}, "W": {"count": 5, "shortest_Å": 2.62, "mean_Å": 2.85}}, "charge_e": 2.27, "volume_Å³": 4.8, "moment_μB": 0.0, "cell's_moment_μB": 0.4}, "jump_Å": 2.01, "neighbours_left_behind": 4, "other_atoms_that_moved_over_1_Å": ["W 1.0"], "band": [[0.0, 0.0], [0.2, 0.06], [0.5, 0.11], [1.1], [1.2, 0.04], [1.8, 0.25], [2.0, 0.12]], "band's_warnings": ["neb_end_point"], "other_bands'_tops_eV": ["0.57", "0.88 (unfinished)", "1.68 (unfinished)", "1.73 (unfinished)", "2.37 (unfinished)"], "moved_with_spin": false, "rise_in_the_cell's_pressure_from_start_to_top_GPa": 0.14}}, {"cell": 1, "solution_energy_eV": {"r²SCAN": -1.53, "PBEsol": -1.24, "RPBE": -1.14}, "barrier_eV": {"PBEsol": 1.93, "RPBE": 1.85}, "top_over_the_element_eV": {"RPBE": 0.71}, "end_over_start_eV": {"PBEsol": 1.91, "RPBE": 1.77}, "log10_of_the_hop's_rate_per_s": {"100 °C": {"r²SCAN": -16.7, "PBEsol": -13.2, "RPBE": -12.1, "spread": 4.6}, "400 °C": {"r²SCAN": -3.2, "PBEsol": -1.3, "RPBE": -0.7, "spread": 2.5}}, "in_r²SCAN": {"start's_distance_from_the_void_Å": 1.7, "at_the_start": {"neighbours": {"N": {"count": 3, "shortest_Å": 1.85, "mean_Å": 1.93}, "Si": {"count": 1, "shortest_Å": 2.76, "mean_Å": 2.76}, "W": {"count": 1, "shortest_Å": 2.66, "mean_Å": 2.66}}, "charge_e": 2.23, "volume_Å³": 5.7, "moment_μB": 0.0}, "host_atoms_displaced_over_1_Å_at_the_start": {"N": 1, "W": 1}, "rise_in_the_cell's_pressure_on_insertion_GPa": 0.98, "estimated_change_at_a_relaxed_volume_eV": {"solution_energy": -0.04, "barrier": -0.04}, "at_the_top": {"neighbours": {"N": {"count": 4, "shortest_Å": 1.82, "mean_Å": 2.04}, "Si": {"count": 1, "shortest_Å": 2.63, "mean_Å": 2.63}, "W": {"count": 2, "shortest_Å": 2.63, "mean_Å": 2.65}}, "charge_e": 2.36, "volume_Å³": 4.4, "moment_μB": 0.0, "atoms_near": "N 0.28 -0.03 1.80; N 1.83 0.52 -0.34; N -1.81 -0.88 -0.79; N -1.44 1.70 -0.14; Si -1.48 0.28 -2.16; W 0.76 1.67 -1.89; W -0.02 -1.89 -1.87; Si -0.80 2.55 1.17; Si -0.73 -1.19 2.57; Si 1.27 1.33 2.33; N 0.91 2.58 1.16; Si 2.51 -0.30 -1.72; Si -2.96 -1.31 0.41; N -2.31 -1.44 2.01"}, "moving_most_across_the_top": "the guest", "at_the_end": {"neighbours": {"N": {"count": 4, "shortest_Å": 1.83, "mean_Å": 1.94}, "Si": {"count": 2, "shortest_Å": 2.59, "mean_Å": 2.67}, "W": {"count": 2, "shortest_Å": 2.63, "mean_Å": 2.75}}, "charge_e": 2.46, "volume_Å³": 3.9, "moment_μB": 0.0}, "jump_Å": 1.99, "neighbours_left_behind": 2, "other_atoms_that_moved_over_1_Å": [], "band": [[0.0, 0.0], [0.1, 0.04], [0.2, 0.15], [0.6, 0.36], [0.8, 0.61], [1.0, 0.9], [1.3, 1.59], [1.5, 2.04], [1.7, 2.18], [1.9, 2.14], [2.0, 2.13]], "other_bands'_tops_eV": ["2.25", "2.25", "3.11 (unfinished)", "3.30 (unfinished)", "4.04 (unfinished)"], "moved_with_spin": false, "rise_in_the_cell's_pressure_from_start_to_top_GPa": 0.54}}, {"cell": 2, "solution_energy_eV": {"r²SCAN": -0.72, "PBEsol": -0.85, "RPBE": -0.36}, "barrier_eV": {"r²SCAN": 0.56, "PBEsol": 0.63, "RPBE": 0.44}, "top_over_the_element_eV": {"r²SCAN": -0.16, "PBEsol": -0.22, "RPBE": 0.08}, "end_over_start_eV": {"r²SCAN": 0.27, "PBEsol": 0.24, "RPBE": 0.08}, "log10_of_the_hop's_rate_per_s": {"100 °C": {"r²SCAN": 5.3, "PBEsol": 4.4, "RPBE": 7.0, "spread": 2.6}, "400 °C": {"r²SCAN": 9.0, "PBEsol": 8.5, "RPBE": 9.9, "spread": 1.4}}, "in_r²SCAN": {"start's_distance_from_the_void_Å": 0.8, "at_the_start": {"neighbours": {"N": {"count": 3, "shortest_Å": 1.89, "mean_Å": 1.94}, "Si": {"count": 1, "shortest_Å": 2.65, "mean_Å": 2.65}, "W": {"count": 1, "shortest_Å": 2.89, "mean_Å": 2.89}}, "charge_e": 2.31, "volume_Å³": 5.8, "moment_μB": 0.0, "cell's_moment_μB": 0.3, "atoms_near": "N -0.35 0.00 -1.86; N 1.03 0.05 1.66; N -0.10 1.97 -0.17; Si -0.36 -2.61 0.35; W 0.89 1.84 -2.05; Si -0.90 2.56 1.24; Si 0.37 -1.35 2.66; Si -1.85 0.74 -2.37; Si 2.64 -0.98 1.31; N -2.20 1.55 1.56; Si 1.58 1.73 2.09; Si 0.47 -1.11 -2.91; N -3.03 -1.09 0.19; N 2.01 -1.35 -2.16; Si -3.20 0.60 0.52; Si 2.77 1.87 0.02; N -3.04 1.30 -1.10"}, "host_atoms_displaced_over_1_Å_at_the_start": {}, "rise_in_the_cell's_pressure_on_insertion_GPa": -0.23, "estimated_change_at_a_relaxed_volume_eV": {"solution_energy": 0.0, "barrier": -0.02}, "at_the_top": {"neighbours": {"N": {"count": 2, "shortest_Å": 1.84, "mean_Å": 1.87}, "Si": {"count": 1, "shortest_Å": 2.29, "mean_Å": 2.29}}, "charge_e": 2.24, "volume_Å³": 6.6, "moment_μB": 0.0, "cell's_moment_μB": 0.7, "atoms_near": "N 0.65 1.05 -1.36; N -1.82 0.07 0.60; Si 0.79 -1.95 0.91; Si -0.74 1.93 -1.98; Si 1.58 0.02 -2.45; Si -2.13 1.82 0.96; Si -1.82 -1.37 1.90; N 0.60 -1.39 -2.60; N -1.94 2.47 -0.68; Si -3.05 -1.00 -0.30; N 2.15 1.15 2.21; W 1.14 -2.90 -1.33; N -1.69 0.72 -2.86; N -2.44 -2.36 0.57; N 1.04 3.34 0.16; Si 1.50 -0.18 3.17; N -1.09 2.72 1.96; N 3.10 -0.24 -1.69; N -0.18 -0.35 3.54"}, "moving_most_across_the_top": "the guest", "at_the_end": {"neighbours": {"N": {"count": 2, "shortest_Å": 1.91, "mean_Å": 1.94}, "Si": {"count": 2, "shortest_Å": 2.39, "mean_Å": 2.56}, "W": {"count": 2, "shortest_Å": 2.75, "mean_Å": 2.84}}, "charge_e": 2.22, "volume_Å³": 5.4, "moment_μB": 0.0, "cell's_moment_μB": 0.6}, "jump_Å": 2.4, "neighbours_left_behind": 3, "other_atoms_that_moved_over_1_Å": [], "band": [[0.0, 0.0], [0.3, 0.21], [0.8, 0.51], [1.2, 0.62], [1.6, 0.64], [2.1, 0.52], [2.4, 0.36]], "other_bands'_tops_eV": ["0.64", "1.63 (unfinished)", "2.14 (unfinished)"], "moved_with_spin": false, "rise_in_the_cell's_pressure_from_start_to_top_GPa": 0.95}}, {"cell": 2, "solution_energy_eV": {"r²SCAN": -1.11, "PBEsol": -1.35, "RPBE": -0.87}, "barrier_eV": {"r²SCAN": 2.22, "PBEsol": 2.28, "RPBE": 2.03}, "top_over_the_element_eV": {"r²SCAN": 1.11, "PBEsol": 0.93, "RPBE": 1.17}, "end_over_start_eV": {"r²SCAN": 1.36, "PBEsol": 1.56, "RPBE": 1.27}, "log10_of_the_hop's_rate_per_s": {"100 °C": {"r²SCAN": -17.1, "PBEsol": -17.9, "RPBE": -14.6, "spread": 3.3}, "400 °C": {"r²SCAN": -3.5, "PBEsol": -3.9, "RPBE": -2.1, "spread": 1.8}}, "in_r²SCAN": {"start's_distance_from_the_void_Å": 1.3, "at_the_start": {"neighbours": {"N": {"count": 2, "shortest_Å": 1.96, "mean_Å": 2.0}, "Si": {"count": 1, "shortest_Å": 2.51, "mean_Å": 2.51}, "W": {"count": 5, "shortest_Å": 2.62, "mean_Å": 2.79}}, "charge_e": 1.96, "volume_Å³": 6.4, "moment_μB": 0.0}, "host_atoms_displaced_over_1_Å_at_the_start": {}, "rise_in_the_cell's_pressure_on_insertion_GPa": 0.37, "estimated_change_at_a_relaxed_volume_eV": {"solution_energy": -0.01, "barrier": -0.03}, "at_the_top": {"neighbours": {"N": {"count": 2, "shortest_Å": 1.87, "mean_Å": 1.99}, "W": {"count": 7, "shortest_Å": 2.53, "mean_Å": 2.84}}, "charge_e": 1.86, "volume_Å³": 6.7, "moment_μB": 0.0, "atoms_near": "N -0.45 -1.62 0.83; N 2.10 -0.18 0.14; W 1.66 1.64 -0.98; W 1.10 -2.23 -0.60; W -1.40 2.21 0.07; N 1.02 0.50 2.38; W -2.11 -0.60 1.62; N -2.73 0.68 0.28; N -0.07 2.68 -1.36; W -0.10 2.11 2.15; Si 2.56 0.05 1.80; W -0.14 -1.59 -2.73; W -0.29 1.42 -2.91; W -1.83 -2.88 -0.03"}, "moving_most_across_the_top": "the guest", "at_the_end": {"neighbours": {"N": {"count": 3, "shortest_Å": 1.87, "mean_Å": 1.91}, "Si": {"count": 1, "shortest_Å": 2.64, "mean_Å": 2.64}, "W": {"count": 6, "shortest_Å": 2.57, "mean_Å": 2.76}}, "charge_e": 2.13, "volume_Å³": 5.2, "moment_μB": 0.0}, "jump_Å": 2.98, "neighbours_left_behind": 7, "other_atoms_that_moved_over_1_Å": ["W 1.0"], "band": [[0.0, 0.0], [0.1, 0.52], [0.1, 0.73], [0.1, 0.53], [0.6, 0.64], [1.4, 1.46], [2.2, 2.11], [2.8, 1.53], [3.0, 1.25]], "other_bands'_tops_eV": ["2.53", "2.54 (unfinished)", "2.93 (unfinished)", "3.47 (unfinished)", "4.84 (unfinished)"], "moved_with_spin": false, "rise_in_the_cell's_pressure_from_start_to_top_GPa": 0.77}}, {"cell": 3, "solution_energy_eV": {"r²SCAN": -1.19, "PBEsol": -1.34, "RPBE": -0.93}, "barrier_eV": {"r²SCAN": 1.43, "PBEsol": 1.26, "RPBE": 1.43}, "top_over_the_element_eV": {"r²SCAN": 0.23, "PBEsol": -0.09, "RPBE": 0.49}, "end_over_start_eV": {"r²SCAN": 0.99, "PBEsol": 1.0, "RPBE": 0.98}, "log10_of_the_hop's_rate_per_s": {"100 °C": {"r²SCAN": -6.4, "PBEsol": -4.1, "RPBE": -6.4, "spread": 2.3}, "400 °C": {"r²SCAN": 2.5, "PBEsol": 3.7, "RPBE": 2.5, "spread": 1.2}}, "in_r²SCAN": {"start's_distance_from_the_void_Å": 0.5, "at_the_start": {"neighbours": {"N": {"count": 4, "shortest_Å": 1.85, "mean_Å": 1.88}, "W": {"count": 1, "shortest_Å": 3.1, "mean_Å": 3.1}}, "charge_e": 2.51, "volume_Å³": 3.7, "moment_μB": 0.0, "atoms_near": "N 1.20 -0.75 -1.20; N -1.85 -0.32 -0.17; N 0.26 -0.38 1.84; N -0.06 1.87 -0.35; Si -0.69 -1.85 1.99; Si -2.00 -1.94 -0.48; N -0.79 -2.78 0.49; Si -0.63 2.57 1.28; Si 1.61 2.30 -0.99; Si -2.68 0.05 1.30; N -1.83 1.44 1.88; Si -1.34 2.33 -1.48; W 2.92 0.19 -1.03; Si 1.84 -2.29 -1.69; W 2.16 0.01 2.63; N -2.33 -1.31 2.38"}, "host_atoms_displaced_over_1_Å_at_the_start": {"Si": 1}, "rise_in_the_cell's_pressure_on_insertion_GPa": 1.1, "estimated_change_at_a_relaxed_volume_eV": {"solution_energy": -0.03, "barrier": 0.02}, "at_the_top": {"neighbours": {"N": {"count": 3, "shortest_Å": 1.82, "mean_Å": 1.87}, "Si": {"count": 1, "shortest_Å": 2.52, "mean_Å": 2.52}, "W": {"count": 2, "shortest_Å": 2.86, "mean_Å": 2.97}}, "charge_e": 2.46, "volume_Å³": 4.6, "moment_μB": 0.0, "atoms_near": "N 0.81 -0.04 -1.63; N -0.64 0.53 1.65; N -1.29 -1.45 0.05; Si -1.61 -0.92 1.71; N 1.48 -1.34 1.72; N 2.52 1.07 0.66; N -1.09 2.54 -0.66; W 1.30 0.90 2.39; Si 1.19 -1.66 -2.03; Si -2.75 -1.05 -0.86; W 2.28 1.33 -1.56; N -3.07 0.62 -0.69; N 2.37 -2.13 -0.94; Si 0.44 3.03 -1.39; N -0.11 -2.82 -2.23"}, "moving_most_across_the_top": "the guest", "at_the_end": {"neighbours": {"N": {"count": 4, "shortest_Å": 1.86, "mean_Å": 1.93}, "Si": {"count": 1, "shortest_Å": 2.72, "mean_Å": 2.72}, "W": {"count": 4, "shortest_Å": 2.8, "mean_Å": 3.02}}, "charge_e": 2.49, "volume_Å³": 4.0, "moment_μB": 0.0}, "jump_Å": 2.65, "neighbours_left_behind": 3, "other_atoms_that_moved_over_1_Å": ["Si 1.1"], "band": [[0.0, 0.0], [0.1, 0.64], [0.2, 0.36], [0.3], [0.3, 0.61], [0.6, 0.69], [1.2], [1.9, 0.76], [2.0, 0.91], [2.4, 1.01], [2.6, 0.77]], "band's_warnings": ["neb_end_point"], "other_bands'_tops_eV": ["1.36", "2.97 (unfinished)", "3.01 (unfinished)", "3.32 (unfinished)", "2.91 (unfinished)"], "moved_with_spin": false, "rise_in_the_cell's_pressure_from_start_to_top_GPa": -0.63}}, {"cell": 3, "doubts": ["Some of these results are doubtful; see the notes after them."], "solution_energy_eV": {"PBEsol": -0.49, "RPBE": -0.1}, "barrier_eV": {"r²SCAN": 0.9, "PBEsol": 0.96, "RPBE": 0.9}, "top_over_the_element_eV": {"PBEsol": 0.47, "RPBE": 0.8}, "end_over_start_eV": {"r²SCAN": 0.73, "PBEsol": 0.91, "RPBE": 0.76}, "log10_of_the_hop's_rate_per_s": {"100 °C": {"r²SCAN": 0.8, "PBEsol": -0.1, "RPBE": 0.7, "spread": 0.9}, "400 °C": {"r²SCAN": 6.4, "PBEsol": 5.9, "RPBE": 6.4, "spread": 0.5}}, "host_settled_by_eV": {"r²SCAN": 0.65}, "in_r²SCAN": {"start's_distance_from_the_void_Å": 0.5, "at_the_start": {"neighbours": {"N": {"count": 2, "shortest_Å": 1.92, "mean_Å": 1.94}, "Si": {"count": 3, "shortest_Å": 2.61, "mean_Å": 2.67}, "W": {"count": 4, "shortest_Å": 2.63, "mean_Å": 2.7}}, "charge_e": 2.19, "volume_Å³": 5.1, "moment_μB": 0.0}, "host_atoms_displaced_over_1_Å_at_the_start": {"Si": 1}, "rise_in_the_cell's_pressure_on_insertion_GPa": 0.9, "estimated_change_at_a_relaxed_volume_eV": {"solution_energy": -0.04, "barrier": 0.0}, "at_the_top": {"neighbours": {"N": {"count": 3, "shortest_Å": 1.88, "mean_Å": 2.11}, "Si": {"count": 3, "shortest_Å": 2.4, "mean_Å": 2.5}, "W": {"count": 4, "shortest_Å": 2.49, "mean_Å": 2.81}}, "charge_e": 2.28, "volume_Å³": 4.5, "moment_μB": 0.0, "atoms_near": "N -0.20 1.44 1.20; N -0.69 1.54 -1.36; N -1.19 -0.99 1.65; Si 2.00 -0.99 -0.89; Si -1.51 1.95 0.20; W 0.24 -2.31 0.89; Si -1.26 0.17 -2.30; W -0.09 -2.16 -1.76; W 1.69 1.43 -1.79; Si 1.45 2.11 1.31; N -2.81 0.92 0.38; W -0.33 0.43 3.08; W 2.51 -1.45 1.70; W 3.38 0.83 0.34"}, "moving_most_across_the_top": "the guest", "at_the_end": {"neighbours": {"N": {"count": 1, "shortest_Å": 1.88, "mean_Å": 1.88}, "Si": {"count": 3, "shortest_Å": 2.4, "mean_Å": 2.55}, "W": {"count": 6, "shortest_Å": 2.52, "mean_Å": 2.85}}, "charge_e": 2.19, "volume_Å³": 4.8, "moment_μB": 0.0}, "jump_Å": 2.76, "neighbours_left_behind": 7, "other_atoms_that_moved_over_1_Å": [], "band": [[0.0, 0.0], [0.5, 0.33], [1.2, 0.55], [1.7, 0.81], [2.2, 0.93], [2.5, 0.85], [2.8, 0.78]], "other_bands'_tops_eV": ["0.93", "0.93", "1.52 (unfinished)", "1.60 (unfinished)", "1.71 (unfinished)"], "moved_with_spin": false, "rise_in_the_cell's_pressure_from_start_to_top_GPa": 0.02}, "notes_on_the_results": {"doubts": ["The host settled by 0.7 eV around this guest, so its cell is no longer quite the one that other guests met."]}}], "run_times": ["a search for paths on the learned potential PET-MAD-S 1.6 (113 atoms): 4,192 s on 16 vCPUs (AMD EPYC).", "r²SCAN relaxations and elastic bands in our DFT code, for a guest in a void, 18 runs (113 atoms): 25 to 121 s each on one H200.", "searches for saddles and their ends with a learned potential, and not DFT, 9 runs (113 atoms): 52 to 155 s each on one shared H100.", "searches for lower electronic states, and single points in r²SCAN, PBEsol and RPBE, in our DFT code, 9 runs (112 to 113 atoms): 28 to 148 s each on one H200.", "a search for paths on the learned potential PET-MAD-S 1.6, 3 runs (113 atoms): 1,529 to 3,993 s each on 4 vCPUs (AMD EPYC).", "r²SCAN relaxation of an element's crystal in our DFT code (1 atoms): 6 s on 8 vCPUs (AMD EPYC).", "PBEsol relaxation of an element's crystal in our DFT code (1 atoms): 5 s on 8 vCPUs (AMD EPYC).", "RPBE relaxation of an element's crystal in our DFT code (1 atoms): 6 s on 8 vCPUs (AMD EPYC).", "searches for lower electronic states, and single points in r²SCAN, PBEsol and RPBE, in our DFT code (112 atoms): 30 s on one H100."]}